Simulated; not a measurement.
{"formula": "CaFeP2O7", "space_group": "P-1", "property": "band gap", "method": {"name": "HSE06, without phonons or spin–orbit coupling", "program": "dft", "known_error": "In our tests on 44 magnetic insulators of 3d metals, HSE06 missed the measured gap, mostly an edge of absorption, by 0.7 eV on average, and was usually too wide."}, "notes": ["Whether the gap is direct is judged in the zone of the magnetic cell, which is twice as large as the crystal's primitive cell and folds its bands.", "Excitations within a partly filled d shell can absorb light far below this gap.", "The remaining notes are on the crystal's structure and ground state.", "r²SCAN+U can choose the wrong magnetic order, or give one to a crystal that really has none."], "structure": {"cell": {"a": 6.505, "b": 6.561, "c": 6.508, "alpha": 87.37, "beta": 67.38, "gamma": 82.38}, "sites": [["Ca", "2i", 0.2363, 0.1187, 0.2945], ["Fe", "2i", 0.3962, 0.3545, 0.7244], ["P", "2i", 0.1361, 0.6252, 0.1779], ["P", "2i", 0.2705, 0.859, 0.7613], ["O", "2i", 0.1028, 0.3737, 0.6518], ["O", "2i", 0.1009, 0.7671, 0.9815], ["O", "2i", 0.1255, 0.9429, 0.637], ["O", "2i", 0.2422, 0.4137, 0.0759], ["O", "2i", 0.2919, 0.7293, 0.2503], ["O", "2i", 0.3812, 0.0227, 0.8266], ["O", "2i", 0.4527, 0.6822, 0.6406]], "relaxed_in": "r²SCAN+U (U = 2.5 eV on Fe)", "starting_structure": "a calculated one from the Materials Project"}, "values": {"band_gap_eV": 4.2, "gap_type": "direct", "least_direct_gap_eV": 4.2, "sizes_of_the_largest_moments_within_atomic_spheres_μB": {"Fe": 3.51}}, "ground_state": {"method": "r²SCAN+U", "program": "dft", "energy_above_hull_meV_per_atom": 0, "band_gap_eV": 3.52, "magnetic_order": "antiferromagnetic"}, "run_times": {"this_property": ["HSE06 single point with band energies (44 atoms, 12 k-points, bands at 7 k-points, spin-polarised): 2.1 min on 16 vCPUs (Intel Xeon 6975P-C)."]}}